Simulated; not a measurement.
{"formula": "NbTe2", "space_group": "R3m", "property": "phonon-limited electrical resistivity", "method": {"name": "An attempt at harmonic phonons and their coupling to the electrons by linear response in r²SCAN, without spin–orbit coupling", "program": "dft", "known_error": "In our tests, several metals that have been made had an imaginary phonon in PBEsol, and of the 48 that didn't, three had one in r²SCAN."}, "notes": ["The run wasn't on the structure given, but on the one to which it relaxes again in r²SCAN without dispersion forces or moments.", "The remaining notes are on the crystal's structure and ground state.", "r²SCAN+rVV10 can give a metal moments that are too large, or that the real one lacks, and can choose the wrong order."], "caution": "The crystal's structure or ground state is in some doubt; see the notes after the results.", "values": {"resistivity_300K_microohm_cm": null}, "structure": {"cell": {"a": 3.708, "c": 20.865}, "sites": [["Nb", "3a", 0, 0, 0], ["Te", "3a", 0, 0, 0.2464], ["Te", "3a", 0, 0, 0.4208]], "relaxed_in": "r²SCAN+rVV10", "starting_structure": "a calculated one from the Open Quantum Materials Database"}, "ground_state": {"method": "r²SCAN+rVV10", "program": "dft", "energy_above_hull_meV_per_atom": 0, "magnetic_order": "ferromagnetic", "kind_of_order_is_decided_in_this_method": false}, "notes_on_the_results": {"notes": ["No value is given. The ground state has moments, which a run in PBEsol didn't keep, and this calculation is of the crystal without them.", "In r²SCAN it has an imaginary harmonic phonon, of 7.6i meV at q = (0, 0.5, 1) in the reciprocal axes of the cell that is given. The crystal may distort, or be held by its atoms' own motion, or the functional may be wrong. In that phonon, Nb has 69% of the atoms' mean square displacement and Te 31%. That displacement is 70% in the plane of a and b and 30% along c. Of the mean square motion between Nb and its nearest neighbours (Te), 5% is along the bonds and the rest across them.", "The remaining notes are on the crystal's structure and ground state.", "The magnetic order is undecided, since the lowest states are too close to rank with confidence."]}, "run_times": {"this_property": ["r²SCAN single point (3 atoms, 108 k-points): 7 s on 4 vCPUs (Intel Xeon).", "r²SCAN relaxation (3 atoms, 500 k-points, 6 steps): 14 s on 4 vCPUs (Intel Xeon).", "r²SCAN relaxation (3 atoms, 2,916 k-points, 4 steps): 12 s on 16 vCPUs (Intel Xeon).", "r²SCAN DFPT electron–phonon coupling with its ground state, Boltzmann resistivity and Eliashberg equations, stopped early after an imaginary phonon (3 atoms, 432 k-points, 16-point q-mesh): 76 s on 16 vCPUs (Intel Xeon).", "Together these used 25 vCPU-minutes."]}}